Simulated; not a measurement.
{"formula": "Yb2FeS4", "space_group": "Fd-3m", "property": "electric field gradients and quadrupole couplings", "method": {"name": "r²SCAN", "program": "dft", "known_error": "In our tests on 74 crystals, none a known magnet or with a U, 83 quadrupole couplings lay typically 10% from the measured ones, but small ones can be far off, and in four salts with nearly degenerate d orbitals Fe's Mössbauer splittings were mostly 1.6 to 3 times too large."}, "notes": ["The gradients are for atoms at rest. Vzz is the tensor's principal value of largest size. A coupling is the size of eQVzz/h, for the isotope's tabulated quadrupole moment Q (Stone, IAEA, INDC(NDS)-0833, 2021).", "Spin–orbit coupling is left out, which can move the gradients at and beside Yb. In our tests it moved some heavy elements' by next to nothing, and Bi's in Bi₂Se₃ by over half.", "The gradients are those of the magnetic state, whose order, uneven filling of the orbitals or slight distortion can give a site a gradient or an asymmetry that the structure's symmetry forbids. Where it makes a site's atoms differ, the largest is given. An NQR line leaves out the hyperfine field of that order, which would split it.", "The remaining notes are on the crystal's structure and ground state.", "r²SCAN binds trivalent Yb too weakly, by about 0.6 eV for each Yb atom beyond its usual error, and divalent YbCl₂ by 0.4, in our tests against measurement. It also puts Yb's filled 4f levels too high, which narrows the gap of a compound of divalent Yb or closes it.", "r²SCAN can give a metal moments that are too large, or that the real one lacks, and can choose the wrong order."], "caution": "The crystal's structure or ground state is in some doubt; see the notes after the results.", "structure": {"origin_choice": 2, "cell": {"a": 10.84}, "sites": [["Yb", "16c", 0, 0, 0], ["Fe", "8b", 0.375, 0.375, 0.375], ["S", "32e", 0.2515, 0.2515, 0.2515]], "relaxed_in": "r²SCAN", "starting_structure": "a measured one from the Crystallography Open Database"}, "values": {"sites": {"Yb": {"Vzz_1e21_V_per_m2": null}, "Fe": {"Vzz_1e21_V_per_m2": 0.0}, "S": {"Vzz_1e21_V_per_m2": 5.56, "asymmetry": 0.0, "Vzz_axis": "along ⟨111⟩ (towards a neighbouring Fe)", "isotope": "33S", "quadrupole_coupling_size_MHz": 9.34, "highest_NQR_line_MHz": 4.67}}}, "ground_state": {"method": "r²SCAN", "program": "dft", "energy_above_hull_meV_per_atom": 46, "magnetic_order": "ferromagnetic"}, "notes_on_the_results": {"notes": ["In 10²¹ V/m², Vzz comes out as +4.2 (asymmetry 0.00) at Yb. That isn't given as a value, since the f shell may be partly filled, and this calculation can't be relied on for which of its orbitals are filled.", "Among the atoms of S, Vzz lies along 4 different directions.", "By Löwdin's projections, S's p orbital along the axis of Vzz holds 1.54 electrons, and the two across it 1.63 each on average. These counts move charge from anions to cations, so they compare only between sites with like neighbours, and to about 0.03 electron. In our tests an imbalance of under 0.2 electron followed the gradient poorly.", "The remaining notes are on the crystal's structure and ground state.", "With an open 4f shell on Yb, the crystal may really have a gap: in our tests r²SCAN left none in NaYbS₂, to which HSE06 gave 2.2 eV.", "Spin–orbit coupling takes the ground state's density of states at the Fermi level from 1.01 to 1.45 per eV per atom. So large a change may come from a sharp peak, and is then unreliable."]}, "run_times": {"this_property": ["r²SCAN single point with electric field gradients, 2 runs (14 atoms, spin-polarised): 37 s (7×7×7 k-mesh) and 47 s (9×9×9 k-mesh) on 16 vCPUs (AMD EPYC).", "r²SCAN single point (14 atoms, 7×7×7 k-mesh, spin-polarised): 30 s on 16 vCPUs (AMD EPYC).", "Together these used 30 vCPU-minutes."]}}